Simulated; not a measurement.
{"formula": "BaRhSn3", "space_group": "I4mm", "property": "electric field gradients and quadrupole couplings", "method": {"name": "r²SCAN", "program": "dft", "known_error": "In our tests on 74 crystals, 83 quadrupole couplings of various elements lay typically 10% from the measured ones, and within 25% four times in five, though small ones can be far off."}, "notes": ["The gradients are for atoms at rest. Vzz is the tensor's principal value of largest size. A coupling is the size of eQVzz/h, for the isotope's tabulated quadrupole moment Q (Stone, IAEA, INDC(NDS)-0833, 2021). A site's number counts its element's sites in the structure's order.", "Spin–orbit coupling is left out, which can move the gradients at and beside Sn. In our tests it moved some heavy elements' by next to nothing, and Bi's in Bi₂Se₃ by over half."], "caution": "Some of these results are doubtful; see the notes after them.", "values": {"sites": {"Ba": {"Vzz_1e21_V_per_m2": 1.8, "asymmetry": 0.0, "Vzz_axis": "along c (towards a neighbouring Rh)", "isotope": "137Ba", "quadrupole_coupling_size_MHz": 10.3, "highest_NQR_line_MHz": 5.14}, "Rh": {"Vzz_1e21_V_per_m2": -0.75, "asymmetry": 0.0}, "Sn1": {"Vzz_1e21_V_per_m2": -11.9, "asymmetry": 0.0}, "Sn2": {"Vzz_1e21_V_per_m2": 23.4, "asymmetry": 0.17}}}, "structure": {"cell": {"a": 4.882, "c": 11.161}, "sites": [["Ba", "2a", 0, 0, 0], ["Rh", "2a", 0, 0, 0.3443], ["Sn", "2a", 0, 0, 0.5766], ["Sn", "4b", 0, 0.5, 0.2502]], "relaxed_in": "r²SCAN", "starting_structure": "a calculated one, made by putting other elements into a structure from the Materials Project or the Crystallography Open Database and relaxing it with the learned potential PET-OMat"}, "ground_state": {"method": "r²SCAN", "program": "dft", "energy_above_hull_meV_per_atom": 0, "magnetic_order": "none"}, "notes_on_the_results": {"notes": ["At Rh, Sn1 and Sn2, a coarser mesh of k-points may change the gradient by up to a quarter, or by 0.04 × 10²¹ V/m² where it is small."]}, "run_times": {"this_property": ["r²SCAN single point with electric field gradients, 2 runs (5 atoms): 30 s (1,600 k-points) and 44 s (3,200 k-points) on 4 vCPUs (AMD EPYC)."]}}